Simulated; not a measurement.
{"formula": "Ca3CuAl3Ge2", "space_group": "P-62m", "property": "Bader charges", "method": {"name": "r²SCAN, with Bader's analysis of the density", "program": "our DFT code", "known_error": "In our tests on over 100 crystals, our DFT code's and VASP's mean charges of an element differed by 0.01 e in the median, and by about 0.3 e at most, in perchlorates, where our DFT code's match a calculation with all the electrons."}, "notes": ["A Bader charge is not an oxidation state: in a salt it's usually smaller, and in an alloy it also counts how the atoms share the space.", "Our own script averages the atoms' charges, and gives any maximum of the density on a bond between two like atoms of a non-metal or metalloid to those atoms.", "Electrons between the atoms, as in an electride, count as an atom's unless the density has a maximum there."], "values": {"mean_charges_e": {"Ca": 1.33, "Cu": -1.52, "Al": 0.55, "Ge": -2.06}, "mean_basin_volumes_Å3": {"Ca": 13.6, "Cu": 24.3, "Al": 16.9, "Ge": 33.1}}, "structure": {"cell": {"a": 6.959, "c": 4.341}, "sites": [["Ca", "3f", 0.4199, 0, 0], ["Cu", "1a", 0, 0, 0], ["Al", "3g", 0.7678, 0, 0.5], ["Ge", "2d", "1/3", "2/3", 0.5]], "relaxed_in": "r²SCAN", "starting_structure": "a calculated one from the Alexandria database"}, "ground_state": {"method": "r²SCAN", "program": "our DFT code", "energy_above_hull_meV_per_atom": 7, "magnetic_order": "none"}, "run_times": {"this_property": ["Our DFT code, r²SCAN single point with Bader charges (9 atoms, 588 k-points): 26 s on 4 vCPUs (AMD EPYC)."]}}